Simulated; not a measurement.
{"formula": "KAgScCl5", "space_group": "C2/c", "property": "effective masses", "method": {"name": "r²SCAN+rVV10 without spin–orbit coupling or phonons, as the bare bands' conductivity masses, averaged over each edge's carriers at 300 K", "program": "The DFT code and BoltzTraP2 26.3.1", "known_error": "We have no test on bands as narrow as its holes', whose masses depend strongly on the functional, and whose real carriers often hop as small polarons, while in our tests the electrons' masses of 12 semiconductors were 8% off HSE06's."}, "notes": ["A carrier's mass is the harmonic mean over directions.", "The distance to the next band is the least at one k-point, among the states within 0.1 eV of the edge.", "A density-of-states mass gives the effective density of states at 300 K, and can lie under the conductivity mass where a band isn't parabolic.", "The remaining notes are on the crystal's structure and ground state.", "r²SCAN+rVV10 puts Cu's and Ag's filled d levels too high, so such a compound's gap is typically 1 to 2 eV too narrow, and can close."], "values": {"electron_mass_mₑ": 2.0, "electron_masses_by_direction_mₑ": {"at 4° from the normal to the ab plane": 1.1, "along b": 3.6, "at 4° from a": 3.7}, "electron_density_of_states_mass_mₑ": 2.0, "effective_density_of_conduction_states_at_300_K_per_cm3": 6.9e+19, "conduction_bottom_at": "Γ", "distance_to_the_next_conduction_band_eV": 0.17, "hole_mass_mₑ": 4.8, "hole_masses_by_direction_mₑ": {"at 13° from [101]": 4.2, "along b": 4.9, "at 4° from [10−1]": 5.6}, "hole_density_of_states_mass_mₑ": 3.7, "effective_density_of_valence_states_at_300_K_per_cm3": 1.8e+20, "valence_top_at": "Γ", "distance_to_the_next_valence_band_eV": 0.04}, "structure": {"cell": {"a": 8.028, "b": 11.784, "c": 9.293, "beta": 105.87}, "sites": [["K", "4e", 0, 0.3555, 0.25], ["Ag", "4e", 0, 0.6655, 0.25], ["Sc", "4a", 0, 0, 0], ["Cl", "4e", 0, 0.0825, 0.25], ["Cl", "8f", 0.1158, 0.1853, 0.5997], ["Cl", "8f", 0.1963, 0.4364, 0.9734]], "relaxed_in": "r²SCAN+rVV10", "starting_structure": "a calculated one from the Alexandria database"}, "ground_state": {"method": "r²SCAN+rVV10", "program": "dft", "energy_above_hull_meV_per_atom": 41, "magnetic_order": "none"}, "run_times": {"this_property": ["r²SCAN+rVV10 single point with band energies, 5 runs (16 atoms, 24 k-points): from 9 s (bands at 39 k-points) to 52 s (bands at 249 k-points) on 16 vCPUs, summing to 2.9 min.", "BoltzTraP2, band interpolation and Boltzmann transport (16 atoms, 9 bands, 460 irreducible k-points): 6 s on 4 vCPUs (AMD EPYC).", "Together these used 47 vCPU-minutes."]}}